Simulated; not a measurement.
{"formula": "SrRhF6", "space_group": "Fm-3m", "property": "Bader charges", "method": {"name": "r²SCAN, with Bader's analysis of the density", "program": "our DFT code", "known_error": "In our tests on over 100 crystals, our DFT code's and VASP's mean charges of an element differed by 0.01 e in the median, and by about 0.3 e at most, in perchlorates, where our DFT code's match a calculation with all the electrons."}, "notes": ["A Bader charge is not an oxidation state: in a salt it's usually smaller, and in an alloy it also counts how the atoms share the space.", "Our own script averages the atoms' charges, and gives any maximum of the density on a bond between two like atoms of a non-metal or metalloid to those atoms.", "The remaining notes are on the crystal's structure and ground state.", "r²SCAN can choose the wrong magnetic order, or give one to a crystal that really has none."], "caution": "The crystal's structure or ground state is in some doubt; see the notes after the results.", "values": {"mean_charges_e": {"Sr": 1.78, "Rh": 2.09, "F": -0.64}, "mean_basin_volumes_Å3": {"Sr": 17.8, "Rh": 10.5, "F": 16.8}}, "structure": {"cell": {"a": 8.626}, "sites": [["Sr", "4a", 0, 0, 0], ["Rh", "4b", 0.5, 0.5, 0.5], ["F", "24e", 0.2784, 0, 0]], "relaxed_in": "r²SCAN", "starting_structure": "a calculated one from the Alexandria database"}, "ground_state": {"method": "r²SCAN", "program": "our DFT code", "energy_above_hull_meV_per_atom": 53, "magnetic_order": "antiferromagnetic"}, "notes_on_the_results": {"notes": ["The basins leave out 19% of the cell, where the density is under 0.001 electrons per bohr³.", "The remaining notes are on the crystal's structure and ground state.", "The crystal lies 53 meV per atom above another structure of this formula, one built by analogy with a form of BaIrF₆, in space group R-3.", "Another structure of this formula, one from the Materials Project in space group R-3m, lies 47 meV per atom below the crystal.", "A distortion to a lower symmetry shifts atoms by up to 0.04 Å, which is averaged out in the structure that is given.", "Without a U, the gap in r²SCAN of a compound with moments on an open d shell can be several times too narrow.", "The ground state leaves out spin–orbit coupling, which is strong on Rh, and can change or remove the moments, and with them the order and any gap."]}, "run_times": {"this_property": ["Our DFT code, r²SCAN single point with Bader charges (16 atoms, 108 k-points, spin-polarised): 18 s on 16 vCPUs (AMD EPYC)."]}}